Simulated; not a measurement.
{"formula": "SrAuSi", "space_group": "P2_13", "property": "optical response and colour of a metal", "method": {"name": "r²SCAN", "program": "dft", "known_error": "In our tests on 21 metals, its reflectance near 633 nm missed the measured one by 4 percentage points in the median, but by 19 to 28 in copper, TiN and AuAl₂, and in an earlier test by 38 in VN."}, "notes": ["The spectrum is that of independent particles, without local fields or spin–orbit coupling. The free electrons' damping isn't calculated, but taken as 0.1 eV. The transitions between bands are smeared by 0.1 eV, and their lifetimes, which would smooth peaks and dips, are left out.", "A reflectance is a flat surface's at normal incidence, and the colour is that of its mirror reflection in daylight. They and ε are means over polarisations. The film is free-standing and has that mean ε, and the sunlight is AM1.5G. The sphere is far smaller than the wavelength, and a value for a range is a mean over photon energy. The dip is the lowest clear local minimum from 390 to 750 nm, and its place is only rough.", "r²SCAN puts the filled d bands of Au too high, so any transitions from them begin too low, in a true metal by some tenths of an eV."], "caution": "Some of these results are doubtful; see the notes after them.", "structure": {"cell": {"a": 6.638}, "sites": [["Sr", "4a", 0.1086, 0.1086, 0.1086], ["Au", "4a", 0.4088, 0.4088, 0.4088], ["Si", "4a", 0.8206, 0.8206, 0.8206]], "relaxed_in": "r²SCAN", "starting_structure": "a calculated one from the Alexandria database"}, "values": {"unscreened_plasma_energy_of_free_electrons_eV": null, "lowest_plasmon_eV": null, "interband_onset_eV": null, "reflectance_percent": {"450 nm": 42, "550 nm": 43, "633 nm": 46, "650 nm": 47}, "permittivity_at_633_nm": {"ε1": 0.6, "ε2": 13}, "dip_in_reflectance": {"wavelength_nm": 570, "reflectance_percent": 41}, "interband_ε2": {"0.5 eV": 40, "0.75 eV": 52, "1 eV": 28, "1.25 eV": 17, "1.5 eV": 21, "2 eV": 13, "3 eV": 12, "5 eV": 4.5}, "colour_CIELAB": {"L*": 72, "a*": 0, "b*": 1, "C*": 1}, "sunlight_absorbed_by_an_opaque_piece_percent": 50, "daylight_through_a_10_nm_film_percent": 34, "absorption_of_a_small_sphere_in_water_um2_per_um3": {"400 to 700 nm": 17, "700 to 1350 nm": 6.7}, "mean_interband_ε2_from_800_to_2500_nm": 31}, "ground_state": {"method": "r²SCAN", "program": "dft", "energy_above_hull_meV_per_atom": 43, "magnetic_order": "none"}, "notes_on_the_results": {"notes": ["In this method it is a semimetal, whose few free carriers depend on how the Fermi level is smeared. Their plasma energy comes out about 1.1 eV, which is too rough to count as a value, and the plasmon gets none either.", "Up to 8 eV, the mean ε₂ of the transitions between bands has a local peak of 52 at 0.8 eV. It is already over 1 at 0.3 eV, the lowest energy that is looked at, so no onset is given.", "The absorption of a small sphere of it in water has no strong, clear peak between 0.5 and 5 eV, but rises to 88 μm² per μm³ by 5 eV. The sphere's plasmon needs ε₁ near −3.5 and a small ε₂.", "The remaining notes are on the crystal's structure and ground state.", "Another structure of this formula, one built by analogy with a form of BaAuSi, in space group P-6m2, lies 23 meV per atom below the crystal."]}, "run_times": {"this_property": ["r²SCAN single point with independent-particle optics (12 atoms, 250 k-points, 170 bands, k·p interpolation between the k-points): 2.8 min on 4 vCPUs (Intel Xeon)."]}}